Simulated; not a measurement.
{"formula": "RbVCl5", "space_group": "Imm2", "property": "Bader charges", "method": {"name": "r²SCAN+U+rVV10 (U = 1 eV on V), with Bader's analysis of the density", "program": "our DFT code", "known_error": "In our tests on over 100 crystals, our DFT code's and VASP's mean charges of an element differed by 0.01 e in the median, and by about 0.3 e at most, in perchlorates, where our DFT code's match a calculation with all the electrons."}, "notes": ["Sites are numbered by element in the order of the structure's list, and are given only where an element's atoms differ by 0.05 e or more.", "A Bader charge is not an oxidation state: in a salt it's usually smaller, and in an alloy it also counts how the atoms share the space.", "Our own script averages the atoms' charges, and gives any maximum of the density on a bond between two like atoms of a non-metal or metalloid to those atoms.", "The remaining notes are on the crystal's structure and ground state.", "In our tests on five chlorides and bromides, the gap in r²SCAN with a U was up to 1.5 eV too narrow.", "r²SCAN+U+rVV10 can choose the wrong magnetic order, or give one to a crystal that really has none.", "A U can give moments to a compound with one d electron that really has none, as it does the metal SrVO₃, and VO₂, whose ions really pair."], "caution": "The crystal's structure or ground state is in some doubt; see the notes after the results.", "values": {"mean_charges_e": {"Rb": 0.9, "V": 1.91, "Cl": -0.56}, "charges_of_unlike_sites_e": {"Cl1": -0.54, "Cl2": -0.53, "Cl3": -0.6}, "mean_basin_volumes_Å3": {"Rb": 29.1, "V": 9.1, "Cl": 33.5}}, "structure": {"cell": {"a": 7.287, "b": 10.558, "c": 6.103}, "sites": [["Rb", "2a", 0, 0, 0], ["V", "2b", 0, 0.5, 0.1643], ["Cl", "2b", 0, 0.5, 0.5262], ["Cl", "4c", 0.2258, 0, 0.5137], ["Cl", "4d", 0, 0.2832, 0.1687]], "relaxed_in": "r²SCAN+U+rVV10 (U = 1 eV on V)", "starting_structure": "a calculated one from the Alexandria database"}, "ground_state": {"method": "r²SCAN+U+rVV10", "program": "our DFT code", "energy_above_hull_meV_per_atom": 125, "magnetic_order": "ferromagnetic", "kind_of_order_is_decided_in_this_method": false}, "notes_on_the_results": {"notes": ["The basins leave out 12% of the cell, where the density is under 0.001 electrons per bohr³.", "The remaining notes are on the crystal's structure and ground state.", "The magnetic order is undecided, since the lowest states are too close to rank with confidence.", "The gap depends on the order: in r²SCAN+U+rVV10 and on the same k-points, another state, with opposed spins and no net moment, has a gap that is 0.06 eV wider."]}, "run_times": {"this_property": ["Our DFT code, r²SCAN+U+rVV10 single point with Bader charges (7 atoms, 6×6×6 k-mesh, spin-polarised): 33 s on 16 vCPUs (Intel Xeon)."]}}